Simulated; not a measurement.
{"material": "amorphous Si₆₀La₂₆Al₁₄ oxide", "nominal_atomic_percent": {"Al": 5.0, "La": 9.29, "O": 64.29, "Si": 21.43}, "how_its_cells_were_made": "The learned potential PET-MAD-S 1.6 cooled 6 melts of about 98 atoms (starting temperature 3900 to 4300 K) at 85 to 95 K/ps, with its pressure corrected to DFT's, to 45% of their starting temperature, and then to 300 K in a few ps. VASP, in r²SCAN+rVV10 without spin, then relaxed each glass's atoms and volume at 0 K. Springs kept the hot anions from pairing. So fast a quench leaves more disorder than a real glass has, and the composition may really crystallise or unmix.", "cell": "Number 1 of 6. One cell's values scatter about the glass's.", "atoms_in_the_cell": {"Al": 5, "La": 9, "O": 63, "Si": 21}, "structure": {"method": "A learned potential's quench, last relaxed in r²SCAN+rVV10 by our DFT code.", "cubic_cell_side_angstrom": 11.024, "positions_angstrom": {"Al": [[9.08, 0.1, 10.95], [2.21, 8.26, 2.39], [0.75, 8.82, 8.14], [5.39, 0.81, 2.77], [3.66, 10.01, 4.6]], "La": [[10.05, 7.64, 3.3], [4.85, 3.02, 9.41], [10.64, 4.62, 6.33], [10.44, 2.63, 2.82], [6.56, 6.96, 6.46], [3.32, 2.91, 1.81], [11.01, 0.67, 6.38], [6.37, 9.62, 9.14], [7.28, 10.13, 4.97]], "O": [[8.68, 0.64, 9.32], [4.88, 5.17, 8.47], [0.86, 10.58, 8.56], [0.76, 1.57, 10.16], [6.21, 1.22, 8.65], [7.4, 2.8, 10.32], [0.68, 4.11, 9.97], [2.75, 6.29, 9.72], [1.42, 4.21, 1.93], [2.93, 4.99, 3.91], [0.98, 9.5, 2.66], [6.53, 9.14, 6.89], [1.47, 2.38, 5.76], [10.62, 10.43, 10.99], [2.22, 10.57, 10.97], [7.14, 5.71, 0.7], [4.76, 10.43, 10.41], [4.13, 2.4, 6.38], [0.56, 6.34, 0.26], [1.35, 6.81, 2.98], [7.83, 3.54, 2.01], [4.43, 7.73, 8.16], [8.57, 0.69, 6.24], [6.08, 7.87, 4.29], [7.56, 7.41, 8.82], [1.31, 1.33, 2.34], [10.86, 2.7, 7.89], [7.0, 0.06, 2.66], [5.96, 8.85, 1.8], [3.53, 1.8, 10.8], [10.87, 6.85, 5.5], [2.39, 2.76, 8.33], [3.87, 6.77, 5.82], [3.72, 8.59, 3.32], [0.02, 9.35, 6.45], [5.96, 1.88, 1.3], [10.66, 0.46, 3.98], [8.64, 5.79, 7.09], [0.23, 4.61, 4.08], [3.68, 9.34, 6.19], [2.61, 4.58, 6.46], [10.06, 7.77, 7.94], [9.29, 3.0, 5.3], [5.11, 10.88, 4.29], [5.06, 4.52, 5.29], [2.66, 7.85, 0.8], [8.06, 2.82, 7.73], [2.17, 10.88, 4.46], [8.76, 8.27, 5.47], [7.77, 9.99, 0.27], [8.8, 1.45, 1.03], [5.19, 6.91, 10.53], [1.89, 7.74, 7.36], [6.68, 2.39, 5.51], [1.02, 8.34, 9.78], [4.75, 4.46, 0.46], [4.81, 2.38, 3.69], [8.76, 5.88, 2.83], [9.71, 5.72, 9.48], [5.03, 6.48, 2.18], [3.95, 0.33, 1.83], [9.69, 4.59, 0.75], [8.47, 9.08, 2.71]], "Si": [[1.78, 7.26, 10.64], [3.6, 5.26, 5.36], [8.31, 5.04, 1.58], [0.88, 10.94, 10.17], [1.06, 0.01, 3.28], [7.43, 2.35, 0.92], [2.61, 2.94, 6.69], [8.16, 2.25, 6.18], [10.12, 8.04, 6.29], [7.66, 1.83, 8.97], [1.44, 5.21, 3.19], [4.29, 6.45, 9.24], [0.87, 2.75, 9.1], [7.32, 9.74, 1.81], [5.24, 7.92, 2.93], [3.67, 0.2, 0.22], [5.5, 5.87, 0.73], [10.7, 5.18, 10.64], [5.18, 2.86, 5.17], [8.9, 6.65, 8.45], [3.37, 7.96, 6.88]]}}, "density": {"method": "The volume that VASP's r²SCAN+rVV10 gave after the learned potential's quench.", "known_error": "It was 4% from the measured density (root mean square) in 45 oxide glasses and dense films.", "g_per_cm3": 3.7}, "thermal_conductivity": {"method": "Calculated by the harmonic theory of Allen and Feldman, in r²SCAN+rVV10 without spin, by our plane-wave PAW DFT code. That relaxed the cell's atoms again at its volume, to 0.003 eV/Å, and found its force constants by perturbation theory, at 500 eV and Γ. They were interpolated to 4×4×4 wavevectors, with the long-ranged forces of the Born charges. A mode's diffusivity sums its couplings to the others by the heat flux, and we gave that sum's delta function a Gaussian's standard deviation of 1.4 meV, which is four spacings of the lower half of the modes. The modes have Bose–Einstein statistics, and the structure is frozen at every temperature. Anharmonicity, the long free paths of sound waves, any electrons' heat and a film's interfaces are left out.", "known_error": "It usually reads low, and it failed its check on films. For about 55 bulk oxide glasses at room temperature, it gave a median 0.8 of the measured value, and 0.65 to 1.1 for eight in ten. About a quarter of those were measured as diffusivities, which we multiplied by our own heat capacities. For 19 oxide and nitride films the median was 0.8 too, but that range was 0.5 to 1.6, and it predicted the changes between one laboratory's films no better than assuming none. In–Zn and In–Ga–Zn oxides read 0.45 to 0.75, and no oxide of Hf or Zr could be checked. Other temperatures are nearly unchecked, and the cold values can be much lower still, as Si₃N₄'s was at 100 K.", "at_300_k_w_per_m_k": 0.703, "along_x_y_and_z_at_300_k_w_per_m_k": [0.728, 0.689, 0.691], "by_temperature_w_per_m_k": {"100 K": 0.356, "150 K": 0.488, "200 K": 0.583, "250 K": 0.651, "300 K": 0.703, "400 K": 0.772, "500 K": 0.815, "600 K": 0.843}}, "dielectric_response": {"method": "Perturbation theory in r²SCAN+rVV10 by our DFT code, on a shifted 2×2×2 mesh, with the ions' part from the harmonic modes at Γ. One soft mode can dominate that part in a cell.", "known_error": "These weren't themselves checked against measurements. In 356 oxide cells both constants were a median 2% above those of a method in VASP, whose static constant erred by about 25% against measured oxides. That one was 1.6 to 1.8 times too high for five of nine films with much La or Zr, and only 0.4 to 0.6 of the four highest measured constants, those of Nb₂O₅, SrTa₂O₆, LaLuO₃ and a bismuth borate.", "electronic_dielectric_constant": 2.83, "static_dielectric_constant": 8.88, "mean_born_charges_e": {"Al": 2.78, "La": 3.91, "O": -1.85, "Si": 3.22}}, "run_times": ["r²SCAN+rVV10 relaxation, perturbation theory with a field and Allen–Feldman sums in our DFT code (98 atoms): 419 s on 16 vCPUs (AMD EPYC)."]}